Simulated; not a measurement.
{"formula": "In3GaSb4", "space_group": "P-43m", "property": "shifts of the vibrations at Γ with pressure", "method": {"name": "harmonic modes at Γ, from force constants by displacements in r²SCAN+rVV10, in cells with 1% less and more volume, with the shape and atoms relaxed", "program": "The DFT code, with our own scripts for the modes and their slopes", "known_error": "In our tests on 14 insulators without moments, half of 62 measured slopes, all under 10 cm⁻¹ per GPa, were met within 0.4, and nine in ten within 1.1."}, "notes": ["A Grüneisen parameter is −d ln ν/d ln V, and a slope is that times the frequency over the bulk modulus, both at zero pressure and 0 K.", "Under 50 cm⁻¹ neither a Grüneisen parameter nor a slope counts as a value, since a small error in the forces can change them much.", "In our tests, two codes' Grüneisen parameters differed by up to 0.15 for lines above 170 cm⁻¹, and mostly by up to 0.4 for those from 90 to 150, and none under 90 was compared. For a line near 90 cm⁻¹ that pressure softens fast, they were −5.9 and −4.4.", "Polar modes are taken at their transverse frequencies.", "The values leave out spin–orbit coupling.", "The remaining notes are on the crystal's structure and ground state.", "With spin–orbit coupling a gap in r²SCAN+rVV10 is usually too narrow, so it needn't be nearer the real one than the gap without."], "caution": "The crystal's structure or ground state is in some doubt; see the notes after the results.", "values": {"highest_mode_slope_cm-1_per_GPa": 6.5, "highest_mode_gruneisen_parameter": 1.54, "least_gruneisen_parameter_of_modes_from_50_cm-1": 1.2, "modes": [{"frequency_cm-1": 39, "symmetry": "T1", "allowed_in": "neither Raman nor infrared", "gruneisen_parameter": null, "slope_cm-1_per_GPa": null, "kinetic_energy_and_motion": "In 55%, Sb 45%"}, {"frequency_cm-1": 45, "symmetry": "T2", "allowed_in": "Raman and infrared", "gruneisen_parameter": null, "slope_cm-1_per_GPa": null, "kinetic_energy_and_motion": "Sb 48%, In 33%, Ga 19%"}, {"frequency_cm-1": 145, "symmetry": "A1", "allowed_in": "Raman", "gruneisen_parameter": 1.4, "slope_cm-1_per_GPa": 4.5, "kinetic_energy_and_motion": "Sb 100%"}, {"frequency_cm-1": 150, "symmetry": "E", "allowed_in": "Raman", "gruneisen_parameter": 1.2, "slope_cm-1_per_GPa": 3.9, "kinetic_energy_and_motion": "Sb 100%"}, {"frequency_cm-1": 161, "symmetry": "T2", "allowed_in": "Raman and infrared", "gruneisen_parameter": 1.2, "slope_cm-1_per_GPa": 4.0, "kinetic_energy_and_motion": "In 81%; stretches In–Sb"}, {"frequency_cm-1": 176, "symmetry": "T2", "allowed_in": "Raman and infrared", "gruneisen_parameter": 1.48, "slope_cm-1_per_GPa": 5.5, "kinetic_energy_and_motion": "Sb 52%, In 44%; stretches In–Sb"}, {"frequency_cm-1": 179, "symmetry": "T1", "allowed_in": "neither Raman nor infrared", "gruneisen_parameter": 1.63, "slope_cm-1_per_GPa": 6.2, "kinetic_energy_and_motion": "Sb 55%, In 45%; stretches In–Sb"}, {"frequency_cm-1": 198, "symmetry": "T2", "allowed_in": "Raman and infrared", "gruneisen_parameter": 1.54, "slope_cm-1_per_GPa": 6.5, "kinetic_energy_and_motion": "Ga 61%, Sb 34%; stretches Ga–Sb"}], "bulk_modulus_GPa": 47}, "structure": {"cell": {"a": 6.418}, "sites": [["In", "3c", 0, 0.5, 0.5], ["Ga", "1a", 0, 0, 0], ["Sb", "4e", 0.2409, 0.2409, 0.2409]], "relaxed_in": "r²SCAN+rVV10", "starting_structure": "an ordered model of a disordered alloy, made by putting other elements into a structure from the Materials Project or the Crystallography Open Database and relaxing it with the learned potential PET-OMat"}, "ground_state": {"method": "r²SCAN+rVV10", "program": "dft", "energy_above_hull_meV_per_atom": 12, "magnetic_order": "none"}, "notes_on_the_results": {"notes": ["A separate calculation of its harmonic spectrum, by frozen waves, found no imaginary mode at its own wavevectors.", "The remaining notes are on the crystal's structure and ground state.", "Another structure of this formula, one from Alexandria in space group I-42m, lies 7 meV per atom below the crystal.", "In r²SCAN+rVV10, a gap as narrow as this crystal's is often half the real one, or less."]}, "run_times": {"this_property": ["r²SCAN+rVV10 relaxation in a fixed cell, 3 runs (8 atoms, 128 k-points): from 10 s (1 step) to 17 s (3 steps) on 4 vCPUs (Intel Xeon), summing to 43 s.", "r²SCAN+rVV10 finite-difference Γ-point phonons with their ground state, 4 runs (8 atoms): from 32 s (128 k-points) to 2.3 min (9×9×9 k-mesh) on 16 vCPUs (AMD EPYC), summing to 6.0 min.", "Together these used 98 vCPU-minutes."]}}